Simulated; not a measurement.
{"formula": "WTeSe", "space_group": "P-3m1", "property": "spin–orbit splittings at the band edges", "method": {"name": "r²SCAN with spin–orbit coupling", "program": "dft", "known_error": "In our tests on 11 semiconductors with no atom heavier than tellurium, r²SCAN's split-off energies were typically 5% under the measured ones (in Carrier and Wei, arXiv:cond-mat/0403409), while its gaps are usually too narrow, and its spin splittings have had only one test against measurement (Sakano et al., arXiv:1205.3005)."}, "notes": ["The bands, and so the gap, were made self-consistent with spin–orbit coupling, with no atom moved.", "The crystal has an inversion, which with time reversal keeps every level twofold, so no band's spins are split.", "The remaining notes are on the crystal's structure and ground state.", "Without spin–orbit coupling, a narrow gap in r²SCAN+rVV10 of a compound of Sb, Te, Hg or Tl can be too wide as well as too narrow.", "With spin–orbit coupling a gap in r²SCAN+rVV10 is usually too narrow, so it needn't be nearer the real one than the gap without."], "values": {"r²SCAN_gap_without_the_coupling_eV": 0.57, "r²SCAN_gap_with_the_coupling_eV": 0.38, "valence_top_at": "K", "conduction_bottom_at": "K", "valence_spin_splitting_meV": 0, "valence_spin_splitting_coefficient_α_eV_Å": 0, "conduction_spin_splitting_meV": 0, "conduction_spin_splitting_coefficient_α_eV_Å": 0}, "structure": {"cell": {"a": 3.412, "c": 27.419}, "sites": [["W", "2d", "1/3", "2/3", 0.1181], ["W", "2d", "1/3", "2/3", 0.632], ["Te", "2d", "1/3", "2/3", 0.3005], ["Te", "2d", "1/3", "2/3", 0.4355], ["Se", "2d", "1/3", "2/3", 0.8225], ["Se", "2d", "1/3", "2/3", 0.9412]], "relaxed_in": "r²SCAN+rVV10", "starting_structure": "a calculated one from the Alexandria database"}, "ground_state": {"method": "r²SCAN+rVV10", "program": "dft", "energy_above_hull_meV_per_atom": 50, "magnetic_order": "none"}, "notes_on_the_results": {"notes": ["Without the coupling, neither edge is a threefold level that lies clear of the other bands, so no split-off energy is given.", "The remaining notes are on the crystal's structure and ground state.", "Another structure of this formula, one from Alexandria in space group C2/m, lies 34 meV per atom below the crystal."]}, "run_times": {"this_property": ["r²SCAN single point, 2 runs (12 atoms): 10 s (49 k-points) and 15 s (144 k-points) on 4 vCPUs (AMD EPYC).", "r²SCAN single point with band energies (12 atoms, 144 k-points, bands at 65 k-points): 13 s on 16 vCPUs (AMD EPYC).", "r²SCAN single point with band energies (12 atoms, 144 k-points, bands at 23 k-points): 19 s on 4 vCPUs (AMD EPYC).", "r²SCAN+SOC single point with band energies (12 atoms, 64 k-points, with a search for the band edges over many further k-points): 13 s on 16 vCPUs (AMD EPYC).", "Together these used 9.9 vCPU-minutes."]}}